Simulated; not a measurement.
{"formula": "HgAs2", "space_group": "P-3m1", "property": "band gap", "method": {"name": "HSE06, without phonons or spin–orbit coupling, but for the values that name the coupling", "program": "dft"}, "notes": ["The change that spin–orbit coupling makes to the gap is from HSE06 made self-consistent with it.", "In our tests on 16 gaps under 4 eV, HSE06 with the coupling was 0.2 eV narrower than measured on average, and it can be 1 eV narrower in an ionic crystal."], "values": {"band_gap_eV": 0.38, "gap_type": "indirect", "valence_top_at": "Γ", "conduction_bottom_at": "M", "least_direct_gap_eV": 1.31, "least_direct_gap_at": "Γ", "band_gap_with_spin_orbit_eV": 0.27, "least_direct_gap_with_spin_orbit_eV": 1.25}, "structure": {"cell": {"a": 3.551, "c": 7.386}, "sites": [["Hg", "1a", 0, 0, 0], ["As", "2d", "1/3", "2/3", 0.4067]], "relaxed_in": "r²SCAN+rVV10", "starting_structure": "a calculated one from the Alexandria database"}, "ground_state": {"method": "r²SCAN+rVV10", "program": "dft", "energy_above_hull_meV_per_atom": 37, "band_gap_eV": 0.23, "band_gap_with_spin_orbit_eV": 0.12, "magnetic_order": "none"}, "notes_on_the_results": {"on_the_method": {"known_error": "In our tests on 27 semiconductors to which it gave under 1 eV, HSE06 missed the measured gap by 0.2 eV on average."}}, "run_times": {"this_property": ["HSE06 single point with band energies, 2 runs (3 atoms): 7 s (75 k-points, bands at 1 k-point) and 32 s (243 k-points, bands at 4 k-points) on 16 vCPUs (AMD EPYC).", "HSE06+SOC single point with band energies (3 atoms, 75 k-points, bands at 1 k-point): 29 s on 16 vCPUs (Intel Xeon).", "Together these used 18 vCPU-minutes."]}}